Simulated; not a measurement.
{"formula": "CaCd2F6", "space_group": "P4_2/mnm", "property": "orbital make-up of the electronic states", "method": {"name": "r²SCAN, with Löwdin's projections of the states", "program": "our DFT code", "known_error": "In our tests on 61 crystals, our DFT code and VASP agreed within 0.05 eV on a centre and 1 point on a share nine times in ten, but another choice of orbitals often changes a share by 10 to 60% of itself, and typically moves a centre by 0.1 eV, or by 0.3 for an early metal's d and 0.7 for a metal's p."}, "notes": ["Our DFT code projects the states on free atoms' orbitals, made orthogonal by Löwdin's method, and our own script averages over energy, so counts and shares are approximate.", "A shell's centre is the mean energy of the middle 80% of its filled states, over all its element's atoms, and its marks are the means around their 10% and 90% points. Its count includes its share of the bonds, so a formally empty shell has one too.", "What a shell has below the lowest energy that is counted, as in the 2s bands of N, O and F, is left out, so its count can be short.", "In our tests against measurement (in arXiv:1505.05245 and arXiv:2007.11150), r²SCAN put the d states of Zn and Cd 1.6 to 3.2 eV too high.", "Energies are from the valence-band top, and states are counted down to −12 eV, or −17 for Cd 4d. A shell may have gaps between its marks, so its centre is a mean and needn't be a level. Weight in a distant band can pull a mark far out, and the centre too.", "The shares of the highest filled and the lowest empty state are means over any states that are degenerate with them. Those within 0.3 eV can differ, since a flatter band nearby can outweigh that state.", "The empty d shell of Ca is projected on for the shares, and not for the counts.", "The d shell of Ca is wide enough to take in part of the neighbours' states, so its weight in the filled states can be too high.", "The remaining notes are on the crystal's structure and ground state.", "The gap of a halide in r²SCAN is typically 25 to 35% too narrow, by our tests."], "caution": "Some of these results are doubtful; see the notes after them.", "values": {"filled_shells": {"Cd 4d": {"electrons_per_atom": 10.0, "centre_eV": -4.67, "lower_mark_eV": -5.3, "upper_mark_eV": -2.2}, "F 2p": {"electrons_per_atom": 5.8, "centre_eV": -1.64, "lower_mark_eV": -3.7, "upper_mark_eV": -0.6}}, "shares_within_0.3_eV_of_the_valence_band_top_percent": {"F 2p": 76, "Cd 4d": 22, "Ca 3d": 1, "the rest": 1}, "shares_within_0.3_eV_of_the_conduction_band_bottom_percent": {"F 2p": 6, "the rest": 94}, "shares_of_the_highest_filled_state_percent": {"F 2p": 77, "Cd 4d": 23, "the rest": 1}, "shares_of_the_lowest_empty_state_percent": {"F 2p": 4, "the rest": 96}}, "structure": {"cell": {"a": 5.125, "c": 10.593}, "sites": [["Ca", "2a", 0, 0, 0], ["Cd", "4e", 0, 0, 0.3332], ["F", "4f", 0.3086, 0.3086, 0], ["F", "8j", 0.3058, 0.3058, 0.3324]], "relaxed_in": "r²SCAN", "starting_structure": "a calculated one from the Alexandria database"}, "ground_state": {"method": "r²SCAN", "program": "our DFT code", "energy_above_hull_meV_per_atom": 60, "magnetic_order": "none"}, "notes_on_the_results": {"notes": ["The rest of the states lies in shells that aren't named, such as most elements' outer s, or in no orbital, as between the atoms. At the conduction-band bottom it is so large that the named shells are a poor description. Most metals' empty p shells aren't projected on, so their neighbours' counts and shares take in part of that weight."]}, "run_times": {"this_property": ["Our DFT code, r²SCAN single point with density of states, 2 runs (18 atoms, 75 k-points, 726-point k-mesh for the density of states): 21 to 27 s each on 16 vCPUs (Intel Xeon).", "Of these, the runs added for the analysis of the shells (methods run: r²SCAN) used 7.2 vCPU-minutes.", "Of these, the runs added for the analysis of the band edges (methods run: r²SCAN) used 5.6 vCPU-minutes.", "A calculation may also rest on runs that weren't added for it."]}}